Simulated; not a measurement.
{"formula": "Ti5Se8", "space_group": "C2/m", "property": "vacancy", "of": {"defect": "Se vacancy", "charge": 0}, "method": {"name": "r²SCAN supercell, relaxed in a fixed cell", "program": "dft", "known_error": "In 25 pure metals the vacancy's energy was 0.3 eV from the measured one on average and up to 1.1 eV off; no alloy or metallic compound was checked, and of magnetic compounds only two oxides, whose O vacancies were 0.3 and 0.9 eV too high."}, "notes": ["An element's sites are numbered in the order in which the structure lists them.", "The remaining notes are on the crystal's structure and ground state.", "Without a U, r²SCAN can turn an insulating sulfide or selenide with moments into a metal, as r²SCAN did GaV₄S₈ in our tests, though most such metals had no gap in HSE06 either.", "r²SCAN can give a metal moments that are too large, or that the real one lacks, and can choose the wrong order."], "structure": {"cell": {"a": 11.985, "b": 7.278, "c": 8.583, "beta": 133.26}, "sites": [["Ti", "2a", 0, 0, 0], ["Ti", "4h", 0, 0.2788, 0.5], ["Ti", "4i", 0.2522, 0, 0.0124], ["Se", "4i", 0.035, 0, 0.3329], ["Se", "4i", 0.4571, 0, 0.6769], ["Se", "8j", 0.2079, 0.2511, 0.1724]], "relaxed_in": "r²SCAN", "starting_structure": "a calculated one, made by putting other elements into a structure from the Materials Project or the Crystallography Open Database and relaxing it with the learned potential PET-OMat"}, "values": {"formation_energy_with_its_atom_put_in_its_element_eV": null, "element_as": null, "change_of_net_moment_muB": null}, "ground_state": {"method": "r²SCAN", "program": "dft", "energy_above_hull_meV_per_atom": 0, "magnetic_order": "antiferromagnetic"}, "notes_on_the_results": {"notes": ["Its energy isn't settled. It changes the moments of atoms over 5.0 Å away by up to 0.3 μB, so the supercell has left the crystal's magnetic state. In a supercell of 78 atoms that repeats every 11.3 Å, the calculation gave 3.00 eV for the vacancy on Se2, against trigonal Se (space group P3_121). A lone vacancy's energy in this crystal may be very different, so nothing here counts as a value. A learned potential (PET-OMat) gave DFT its first guess."]}, "run_times": {"this_property": ["The learned potential PET-OMat, relaxations of a supercell with a vacancy (77 atoms, 4 defect positions): 35 s on 16 vCPUs (Intel Xeon).", "r²SCAN relaxation in a fixed cell, 9 runs (12 k-points, spin-polarised): from 4.5 min (78 atoms, 5 steps) to 11 min (77 atoms, 9 steps) on 16 vCPUs (AMD EPYC), summing to 61 min.", "r²SCAN single point, 7 runs (spin-polarised): from 48 s (26 atoms, 36 k-points) to 16 min (77 atoms, 100 k-points) on 16 vCPUs (AMD EPYC), summing to 34 min.", "Together these used 25 vCPU-hours.", "Its runs, timed or not, include those on the perfect crystal, but not any shared ones behind its element's energy."]}}